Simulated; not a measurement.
{"formula": "ZnSe", "space_group": "P6_3mc", "property": "lattice thermal conductivity", "of": {"temperature_K": 600}, "method": {"name": "the phonons' Boltzmann equation with three-phonon, four-phonon and isotope scattering, and wave-like tunnelling between branches, on forces from r²SCAN", "program": "The DFT code, phono3py 4.13 and FourPhonon 1.3, with our own scripts for the force constants", "known_error": "In our tests near 300 K, some in PBEsol, crystals that were too anharmonic for this method or had imaginary modes came out at 0.3 to 4 times the measured value."}, "notes": ["Wavevectors q are in the reciprocal axes of the conventional cell.", "The remaining notes are on the crystal's structure and ground state.", "The gap in r²SCAN is typically 20 to 30% too narrow, by our tests."], "caution": "Some of these results are doubtful; see the notes after them.", "structure": {"cell": {"a": 4, "c": 6.57}, "sites": [["Zn", "2b", "1/3", "2/3", 0], ["Se", "2b", "1/3", "2/3", 0.374]], "relaxed_in": "r²SCAN", "starting_structure": "a measured one from the Crystallography Open Database"}, "values": {"conductivity_W_per_m_K": null}, "ground_state": {"method": "r²SCAN", "program": "dft", "energy_above_hull_meV_per_atom": 0, "magnetic_order": "none"}, "notes_on_the_results": {"notes": ["The conductivity isn't settled, since in displacements as large as thermal motion's at 600 K the cubic forces are 30.1% of the harmonic ones, and we trust force constants of the lattice at rest only up to 30%. Its phonons' widths are on average 2.5% of their frequencies. The fitted force constants give no imaginary phonon.", "The solution itself came to 7.22 W/(m K), as a mean over directions. That and the figures below may be far off, and count as no values. In our tests, crystals that were too anharmonic mostly came out at 0.4 to 0.9 times their measured conductivities, but CuI at 4 times. The force constants were fitted to the forces in 108 randomly displaced supercells, with Born charges found by perturbation theory with r²SCAN.", "By direction, the solution came to 7.05 W/(m K) in the plane of a and b, and 7.57 along c.", "The heat capacity is 1.80 MJ/(m³ K). In displacements as large as classical thermal motion's, the cubic forces are 30% of the harmonic ones. The strongest bonds set that figure, which says little of a loosely held atom. Over all the modes, most of which carry little heat, the phonons' widths are on average 2.5% of their frequencies, and would be 1.2% without four-phonon scattering. Four-phonon collisions make 28% of the scattering of those that carry the heat.", "Half of the heat is carried by phonons below 47 cm⁻¹, and nine tenths below 105, in a spectrum that reaches 248. Half is carried by free paths of over 46 nm, in modes that hold 1.4% of the heat capacity. Half is carried by phonons that are faster than 2.2 km/s, and half by those that live longer than 18 ps. These medians follow whichever modes still carry the heat, so more scattering can raise them.", "By frequency, in steps of 20 cm⁻¹ from zero, the shares of the heat are 12, 31, 20, 17, 10, 5 and 2%, with 4% above 140. By branch, counted from the lowest at each wavevector, the first 6 carry 25, 25, 22, 8, 17 and 2%, and the other 6 together 1%.", "These are the 8 modes with the largest shares of the heat on this mesh of 3,971 wavevectors, each with its number of equivalent wavevectors, its frequency, speed and lifetime, and their joint share: branch 3 at q = (1/19, 0, 1/11), ×12, 30 cm⁻¹, 4.3 km/s, 92 ps, 5.1%; branch 3 at q = (1/19, 0, 0), ×6, 23 cm⁻¹, 4.4 km/s, 150 ps, 5.1%; branch 2 at q = (1/19, 0, 1/11), ×12, 18 cm⁻¹, 2.6 km/s, 130 ps, 2.7%; branch 1 at q = (1/19, 0, 1/11), ×12, 15 cm⁻¹, 2.2 km/s, 140 ps, 2.0%; branch 1 at q = (1/19, 0, 0), ×6, 12 cm⁻¹, 2.2 km/s, 220 ps, 1.9%; branch 2 at q = (1/19, 0, 0), ×6, 12 cm⁻¹, 2.2 km/s, 200 ps, 1.8%; branch 2 at q = (1/19, 1/19, 1/11), ×12, 23 cm⁻¹, 2.4 km/s, 110 ps, 1.6%; branch 3 at q = (0, 0, 1/11), ×2, 23 cm⁻¹, 5.0 km/s, 100 ps, 1.5%. The modes nearest Γ also stand for the longer waves that the mesh misses, so their shares, and those of the lowest frequencies, depend on the mesh. The four-phonon rates are sampled at random, so the lifetime and share of a mode that is scattered mostly that way can be far off.", "It would be 46% higher without four-phonon scattering, 2% higher with one isotope of each element, and 3% lower by relaxation times, which treat every collision as resisting the flow. Tunnelling between modes gives 1% of it, or 0.09 W/(m K), which is left out of the shares of the heat above. Tunnelling isn't calculated again for any figure in grains, with one isotope or without four-phonon scattering. Our own correction for the longest sound waves, which phono3py's mesh samples poorly, gives 9% of the conductivity. In grains of 100 nm, whose walls scatter every phonon, it is 4.24 W/(m K), or 59% as much.", "A separate calculation of its harmonic spectrum, by frozen waves, found no imaginary mode at its own wavevectors."]}, "run_times": {"this_property": ["Drawing of randomly displaced supercells: 1 s on 4 vCPUs (AMD EPYC).", "r²SCAN single point, 20 runs: from 8 s (32 atoms, 12 k-points) to 34 s (32 atoms, 36 k-points) on 16 vCPUs, summing to 5.0 min.", "r²SCAN single point, 92 runs: from 10 s (16 atoms, 16 k-points) to 32 s (24 atoms, 18 k-points) on 4 vCPUs (AMD EPYC), summing to 30 min.", "r²SCAN DFPT permittivity and Born charges with their ground state (4 atoms, 196 k-points, 196-point k-mesh for the density and further k-points of its own for the field's response): 24 s on 4 vCPUs (AMD EPYC).", "phono3py and FourPhonon, phonon Boltzmann transport with three-phonon scattering and randomly sampled four-phonon processes, after a fit of force constants to given forces (4 atoms, 3,971 three-phonon q-points): 3.8 min on 16 vCPUs (Intel Xeon).", "Together these used 4.4 vCPU-hours."]}}